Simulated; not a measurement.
{"material": "AgTa₀.₇₅Sb₀.₂₅O₃/K₀.₅Na₀.₅NbO₃ on K₀.₅Na₀.₅NbO₃(001)", "family": "junctions of perovskite oxides", "design": {"substrate": "K0.5Na0.5NbO3", "face": "001", "first": "AgTa0.75Sb0.25O3", "second": "K0.5Na0.5NbO3"}, "junction": "AgTa₀.₇₅Sb₀.₂₅O₃/K₀.₅Na₀.₅NbO₃ on K₀.₅Na₀.₅NbO₃(001)", "structure": "perovskite", "substrate": "K₀.₅Na₀.₅NbO₃", "face": "(001)", "method": {"program": "dft", "version": "0.2.0 for most permittivities and relaxations of superlattices", "settings": "PAW at 520 eV. Each layer is relaxed in r²SCAN as a strained bulk crystal. Its band edges are those of a dielectric-dependent hybrid, which is PBE0 with its share of exact exchange set once to the inverse of the layer's electronic permittivity in r²SCAN. r²SCAN adds the shifts from a finer k-mesh and from spin–orbit coupling. The potentials at the atoms of an r²SCAN superlattice line up the two layers, whose middles are held while the interfaces relax, and the barriers are the mean of its two interfaces'."}, "check_against_measurements": {"summary": "The barrier for holes was compared with five measured junctions (Schafranek et al., 2011; Treske et al., 2015; Baniecki et al., 2017; Kim et al., 2019; Hoffmann et al., 2026), which are too few for a verdict. Two of the five are photoemission values that their authors think 0.3 and 0.4 eV too small, and two more junctions were left out since laboratories disagree. Its mean error was 0.58 eV in a value, more than the measured values' mean size of 0.34 eV, and 0.43 eV in a change between two junctions, which beats predicting no change (0.73 eV) only through one of the five. Two barriers calculated as 1.1 eV were measured as 0.16 and 0.30 eV, and one calculated as −0.54 eV as 0.15 eV. HSE06, which hadn't been chosen beforehand, did better on the same five, with 0.37 eV in a value and 0.16 eV in a change. The barrier for electrons did worse than predicting no change, with a mean error of 1.2 eV on six junctions, whose values were derived from valence offsets and gaps, or from tunnelling fits that their authors call underestimates (Kim et al., 2017 and 2019; Cho et al., 2021). Alloys and the gaps are unchecked.", "properties": {"barrier for holes": {"bar": "missed, with too few cases, an error in a change of 0.43 eV, against a bar of 0.35 and 0.73 for predicting no change, and an error in a value of 0.58 eV, against a bar of 0.17", "least_change_taken_as_resolved": "0.75 eV"}}, "failed": {"barrier for electrons": "an error in a change of 0.83 eV, against a bar of 0.13 and 0.27 for predicting no change"}}, "warnings": "An alloy is one small ordered cell, the interfaces are undoped, and the atoms don't vibrate. Whether a layer could be grown, or would relax its strain, separate or take another structure, is untested. Each bulk layer keeps a centre of inversion, so a ferroelectric is calculated unpolarised. The superlattice's free planes can polarise. In five junctions with a titanate, barring their moves in the plane changed the r²SCAN line-up by up to 0.05 eV. Relaxed in the DFT code's r²SCAN, eleven alloys' lattice constants lay from 0.1% below to 0.8% above the interpolated ones, so an alloy's strains can be out by that much. Two B cations in equal amounts are in rock-salt order, whose gap may be far from a random alloy's. The layers share an AO plane at one interface and a BO₂ plane at the other, and the barriers are the mean of the two. Those planes leave no charge even where the cations' valences differ, so any electron gas is left out.", "definitions": "The barrier for electrons is the second layer's conduction edge less the first's, and that for holes is the first's valence edge less the second's. Of the four methods, the last is the result, and the only one that the check against measurements speaks of. The substrate only sets the lattice in the plane. Strain is positive under tension, against a lattice that in an alloy is interpolated linearly between calculated ones.", "barriers_from_the_first_layer_into_the_second_eV": {"r²SCAN": {"electrons": -0.712, "holes": 0.436}, "HSE06": {"electrons": -0.778, "holes": 0.28}, "dielectric-dependent hybrid": {"electrons": -0.775, "holes": 0.315}, "that hybrid with spin–orbit coupling": {"electrons": -0.769, "holes": 0.411}}, "calculated_alignment": "staggered (type II)", "layers": [{"material": "AgTa₀.₇₅Sb₀.₂₅O₃", "is_an_ordered_model_of_an_alloy": true, "strains_along_the_cell_vectors_in_the_plane_percent": [0.47, 0.47], "principal_strains_in_the_plane_percent": [0.47, 0.47], "strain_along_the_growth_percent": -0.46, "mean_bonds_A": {"Ta–O": 1.991, "Sb–O": 1.99}, "mean_B_O_B_angles_degrees": {"in the plane": 162.1, "across the plane": 159.4}, "electronic_permittivity_r2scan": 5.53, "share_of_exact_exchange": 0.181, "orbitals_of_the_edges_r2scan": {"valence": {"O 2p": 0.42, "Ag 4d": 0.574}, "conduction": {"O 2s": 0.014, "Ta 5d": 0.915, "Ag 5s": 0.038, "Ag 4d": 0.023}}, "gap_eV": {"r²SCAN": 2.336, "HSE06": 3.446, "dielectric-dependent hybrid": 3.561, "that hybrid with spin–orbit coupling": 3.424}, "structure_before_relaxing_A": {"symbols": ["O", "O", "O", "O", "O", "O", "O", "O", "O", "O", "O", "O", "Ta", "Ta", "Ta", "Sb", "Ag", "Ag", "Ag", "Ag"], "cell": [[5.572, 0.0, 0.0], [0.0, 5.572, 0.0], [0.0, 0.0, 7.821021]], "positions": [[1.2537, 1.5323, -0.195531], [4.0397, 1.2537, 0.195531], [1.5323, 4.3183, -0.195531], [4.3183, 4.0397, 0.195531], [0.278592, 0.0, 1.955255], [2.507408, 2.786, 1.955255], [1.2537, 1.5323, 4.106042], [4.0397, 1.2537, 3.714979], [1.5323, 4.3183, 4.106042], [4.3183, 4.0397, 3.714979], [-0.278592, 0.0, 5.865766], [3.064592, 2.786, 5.865766], [0.0, 0.0, 0.0], [2.786, 2.786, 0.0], [0.0, 0.0, 3.910511], [2.786, 2.786, 3.910511], [2.786, 0.0, 1.955255], [0.0, 2.786, 1.955255], [2.786, 0.0, 5.865766], [0.0, 2.786, 5.865766]]}, "structure_after_relaxing_A": {"symbols": ["O", "O", "O", "O", "O", "O", "O", "O", "O", "O", "O", "O", "Ta", "Ta", "Ta", "Sb", "Ag", "Ag", "Ag", "Ag"], "cell": [[5.572, 0.0, 0.0], [0.0, 5.572, 0.0], [-0.003686, -0.097983, 7.807097]], "positions": [[1.512053, 1.17453, 7.57106], [4.299984, 1.514697, 0.236923], [1.26833, 3.95932, 7.570173], [4.056261, 4.299487, 0.236037], [0.338268, -0.025899, 1.95378], [2.415049, 2.762691, 1.95766], [1.25413, 1.48367, 4.164534], [4.034425, 1.207424, 3.640413], [1.533888, 4.266593, 4.166683], [4.314183, 3.990347, 3.642562], [5.230045, -0.072084, 5.853317], [3.153265, 2.711326, 5.849437], [-0.0, -0.0, -0.0], [2.786, 2.786, -0.0], [-0.001843, -0.048992, 3.903548], [2.784157, 2.737008, 3.903548], [2.780876, -0.028454, 1.94087], [-0.011033, 2.750625, 1.950225], [2.787438, -0.069529, 5.866226], [0.007347, 2.723392, 5.856871]]}}, {"material": "K₀.₅Na₀.₅NbO₃", "is_an_ordered_model_of_an_alloy": true, "strains_along_the_cell_vectors_in_the_plane_percent": [0.0, 0.0], "principal_strains_in_the_plane_percent": [0.0, 0.0], "strain_along_the_growth_percent": 0.97, "mean_bonds_A": {"Nb–O": 1.98}, "mean_B_O_B_angles_degrees": {"in the plane": 173.0, "across the plane": 173.4}, "electronic_permittivity_r2scan": 5.57, "share_of_exact_exchange": 0.18, "orbitals_of_the_edges_r2scan": {"valence": {"O 2p": 0.995, "Nb 4d": 0.005}, "conduction": {"O 2p": 0.006, "Nb 4d": 0.994}}, "gap_eV": {"r²SCAN": 2.06, "HSE06": 2.948, "dielectric-dependent hybrid": 3.101, "that hybrid with spin–orbit coupling": 3.067}, "structure_before_relaxing_A": {"symbols": ["O", "O", "O", "O", "O", "O", "O", "O", "O", "O", "O", "O", "Nb", "Nb", "Nb", "Nb", "K", "Na", "K", "Na"], "cell": [[5.572, 0.0, 0.0], [0.0, 5.572, 0.0], [0.0, 0.0, 7.88]], "positions": [[1.2537, 1.5323, -0.197], [4.0397, 1.2537, 0.197], [1.5323, 4.3183, -0.197], [4.3183, 4.0397, 0.197], [0.2786, 0.0, 1.97], [2.5074, 2.786, 1.97], [1.2537, 1.5323, 4.137], [4.0397, 1.2537, 3.743], [1.5323, 4.3183, 4.137], [4.3183, 4.0397, 3.743], [-0.2786, 0.0, 5.91], [3.0646, 2.786, 5.91], [0.0, 0.0, 0.0], [2.786, 2.786, 0.0], [0.0, 0.0, 3.94], [2.786, 2.786, 3.94], [2.786, 0.0, 1.97], [0.0, 2.786, 1.97], [2.786, 0.0, 5.91], [0.0, 2.786, 5.91]]}, "structure_after_relaxing_A": {"symbols": ["O", "O", "O", "O", "O", "O", "O", "O", "O", "O", "O", "O", "Nb", "Nb", "Nb", "Nb", "K", "Na", "K", "Na"], "cell": [[5.572, 0.0, 0.0], [0.0, 5.572, 0.0], [0.0, 0.0, 7.956599]], "positions": [[1.310756, 1.475254, 7.843004], [4.122403, 1.33641, 0.000484], [1.449597, 4.23559, 7.956115], [4.261244, 4.096746, 0.113595], [0.06354, 0.095247, 1.98915], [2.690294, 2.723201, 1.98915], [1.310756, 1.475254, 4.091895], [4.122403, 1.33641, 3.977816], [1.449597, 4.23559, 3.978784], [4.261244, 4.096746, 3.864705], [5.50846, -0.095247, 5.96745], [2.881706, 2.848799, 5.96745], [0.0, 0.0, 0.0], [2.786, 2.786, 0.0], [0.0, 0.0, 3.9783], [2.786, 2.786, 3.9783], [2.796024, -0.009784, 1.98915], [0.016806, 2.769535, 1.98915], [2.775976, 0.009784, 5.96745], [-0.016806, 2.802465, 5.96745]]}}], "superlattice": {"thicknesses_A": {"AgTa₀.₇₅Sb₀.₂₅O₃": 21.5, "K₀.₅Na₀.₅NbO₃": 25.9}, "atoms_held": [1, 3, 6, 8, 11, 14, 17, 20, 23, 26, 29, 31, 34, 36, 39, 42, 45, 48, 51, 53, 56, 59, 63, 66, 70, 73, 76, 79, 82, 85, 89, 92, 95, 98, 102, 105, 108, 111, 115, 118], "structure_before_relaxing_A": {"symbols": ["O", "O", "O", "O", "O", "O", "O", "O", "O", "O", "O", "O", "O", "O", "O", "O", "O", "O", "O", "O", "O", "O", "O", "O", "O", "O", "O", "O", "O", "O", "O", "O", "O", "Ta", "Ta", "Ta", "Ta", "Ta", "Ta", "Ta", "Ta", "Sb", "Sb", "Sb", "Ag", "Ag", "Ag", "Ag", "Ag", "Ag", "Ag", "Ag", "Ag", "Ag", "Ag", "O", "O", "O", "O", "O", "O", "O", "O", "O", "O", "O", "O", "O", "O", "O", "O", "O", "O", "O", "O", "O", "O", "O", "O", "O", "O", "O", "O", "O", "O", "O", "O", "O", "O", "O", "O", "O", "O", "O", "Nb", "Nb", "Nb", "Nb", "Nb", "Nb", "Nb", "Nb", "Nb", "Nb", "Nb", "Nb", "Nb", "K", "K", "K", "Na", "Na", "Na", "K", "K", "K", "K", "Na", "Na", "Na"], "cell": [[5.572, 0.0, 0.0], [0.0, 5.572, 0.0], [-0.010136, -0.269453, 47.328464]], "positions": [[1.505603, 1.00306, 47.092427], [1.512053, 1.17453, 7.57106], [1.508367, 1.076547, 15.378157], [4.296298, 1.416714, 8.04402], [4.292612, 1.318731, 15.851117], [1.26188, 3.78785, 47.09154], [1.26833, 3.95932, 7.570173], [1.264644, 3.861337, 15.37727], [4.052575, 4.201504, 8.043134], [4.048889, 4.103521, 15.850231], [0.338268, 5.546101, 1.95378], [0.334582, 5.448118, 9.760877], [0.330896, 5.350135, 17.567974], [2.415049, 2.762691, 1.95766], [2.411363, 2.664708, 9.764757], [2.407677, 2.566725, 17.571854], [1.25413, 1.48367, 4.164534], [1.250444, 1.385687, 11.971631], [1.246758, 1.287704, 19.778728], [4.034425, 1.207424, 3.640413], [4.030739, 1.109441, 11.44751], [4.027053, 1.011458, 19.254607], [1.533888, 4.266593, 4.166683], [1.530202, 4.16861, 11.97378], [1.526516, 4.070627, 19.780877], [4.314183, 3.990347, 3.642562], [4.310497, 3.892364, 11.449659], [4.306811, 3.794381, 19.256756], [5.230045, 5.499916, 5.853317], [5.226359, 5.401933, 13.660414], [3.153265, 2.711326, 5.849437], [3.149579, 2.613343, 13.656534], [3.145893, 2.51536, 21.463631], [0.0, 0.0, 0.0], [5.568314, 5.474017, 7.807097], [5.564628, 5.376034, 15.614194], [2.782314, 2.688017, 7.807097], [2.778628, 2.590034, 15.614194], [5.570157, 5.523008, 3.903548], [5.566471, 5.425025, 11.710645], [5.562785, 5.327042, 19.517742], [2.784157, 2.737008, 3.903548], [2.780471, 2.639025, 11.710645], [2.776785, 2.541042, 19.517742], [2.780876, 5.543546, 1.94087], [2.77719, 5.445563, 9.747967], [2.773504, 5.34758, 17.555064], [5.560967, 2.750625, 1.950225], [5.557281, 2.652642, 9.757322], [5.553595, 2.554659, 17.564419], [2.787438, 5.502471, 5.866226], [2.783752, 5.404488, 13.673323], [0.007347, 2.723392, 5.856871], [0.003661, 2.625409, 13.663968], [-2.5e-05, 2.527426, 21.471065], [1.30062, 1.205801, 23.345071], [1.30062, 1.205801, 31.30167], [1.30062, 1.205801, 39.258269], [4.112267, 1.066957, 23.45915], [4.112267, 1.066957, 31.415749], [4.112267, 1.066957, 39.372348], [4.122403, 1.33641, 0.000484], [1.43946, 3.966137, 23.458182], [1.43946, 3.966137, 31.414781], [1.43946, 3.966137, 39.37138], [4.251108, 3.827293, 23.572261], [4.251108, 3.827293, 31.52886], [4.251108, 3.827293, 39.485459], [4.261244, 4.096746, 0.113595], [0.053404, 5.397794, 25.447816], [0.053404, -0.174206, 33.404415], [0.053404, -0.174206, 41.361014], [2.680158, 2.453748, 25.447816], [2.680158, 2.453748, 33.404415], [2.680158, 2.453748, 41.361014], [1.30062, 1.205801, 27.550561], [1.30062, 1.205801, 35.50716], [1.30062, 1.205801, 43.463759], [4.112267, 1.066957, 27.436482], [4.112267, 1.066957, 35.393081], [4.112267, 1.066957, 43.34968], [1.43946, 3.966137, 27.43745], [1.43946, 3.966137, 35.394049], [1.43946, 3.966137, 43.350648], [4.251108, 3.827293, 27.323371], [4.251108, 3.827293, 35.27997], [4.251108, 3.827293, 43.236569], [5.498324, 5.2073, 21.469517], [5.498324, 5.2073, 29.426116], [5.498324, 5.2073, 37.382715], [5.498324, 5.2073, 45.339314], [2.871569, 2.579346, 29.426116], [2.871569, 2.579346, 37.382715], [2.871569, 2.579346, 45.339314], [5.561864, 5.302547, 23.458666], [5.561864, 5.302547, 31.415265], [5.561864, 5.302547, 39.371864], [2.775864, 2.516547, 23.458666], [2.775864, 2.516547, 31.415265], [2.775864, 2.516547, 39.371864], [2.786, 2.786, -0.0], [5.561864, 5.302547, 27.436966], [5.561864, 5.302547, 35.393565], [5.561864, 5.302547, 43.350164], [2.775864, 2.516547, 27.436966], [2.775864, 2.516547, 35.393565], [2.775864, 2.516547, 43.350164], [2.785888, 5.292763, 25.447816], [2.785888, 5.292763, 33.404415], [2.785888, 5.292763, 41.361014], [0.00667, 2.500082, 25.447816], [0.00667, 2.500082, 33.404415], [0.00667, 2.500082, 41.361014], [2.76584, 5.312331, 21.469517], [2.76584, 5.312331, 29.426116], [2.76584, 5.312331, 37.382715], [2.76584, 5.312331, 45.339314], [5.545058, 2.533012, 29.426116], [5.545058, 2.533012, 37.382715], [5.545058, 2.533012, 45.339314]]}, "structure_after_relaxing_A": {"symbols": ["O", "O", "O", "O", "O", "O", "O", "O", "O", "O", "O", "O", "O", "O", "O", "O", "O", "O", "O", "O", "O", "O", "O", "O", "O", "O", "O", "O", "O", "O", "O", "O", "O", "Ta", "Ta", "Ta", "Ta", "Ta", "Ta", "Ta", "Ta", "Sb", "Sb", "Sb", "Ag", "Ag", "Ag", "Ag", "Ag", "Ag", "Ag", "Ag", "Ag", "Ag", "Ag", "O", "O", "O", "O", "O", "O", "O", "O", "O", "O", "O", "O", "O", "O", "O", "O", "O", "O", "O", "O", "O", "O", "O", "O", "O", "O", "O", "O", "O", "O", "O", "O", "O", "O", "O", "O", "O", "O", "O", "Nb", "Nb", "Nb", "Nb", "Nb", "Nb", "Nb", "Nb", "Nb", "Nb", "Nb", "Nb", "Nb", "K", "K", "K", "Na", "Na", "Na", "K", "K", "K", "K", "Na", "Na", "Na"], "cell": [[5.572, 0.0, 0.0], [0.0, 5.572, 0.0], [-0.010136, -0.269453, 47.328464]], "positions": [[1.204534, 1.264905, 47.045595], [1.512053, 1.17453, 7.57106], [1.52571, 1.057844, 15.369223], [4.296298, 1.416714, 8.04402], [4.316508, 1.337813, 15.826462], [1.486112, 4.004103, 47.179237], [1.26833, 3.95932, 7.570173], [1.246838, 3.840178, 15.408964], [4.052575, 4.201504, 8.043134], [4.029633, 4.120679, 15.856656], [0.291552, 5.609542, 1.936912], [0.334582, 5.448118, 9.760877], [0.295959, 5.391725, 17.564248], [2.457633, 2.747514, 1.958215], [2.411363, 2.664708, 9.764757], [2.449443, 2.487786, 17.569128], [1.240153, 1.505243, 4.161175], [1.250444, 1.385687, 11.971631], [1.234704, 1.280189, 19.787881], [4.018963, 1.197236, 3.669614], [4.030739, 1.109441, 11.44751], [4.021603, 1.006897, 19.367186], [1.551168, 4.294529, 4.125089], [1.530202, 4.16861, 11.97378], [1.474048, 4.029511, 19.63943], [4.334853, 3.983246, 3.634845], [4.310497, 3.892364, 11.449659], [4.25692, 3.825936, 19.296876], [5.238712, 5.494119, 5.851141], [5.226359, 5.401933, 13.660414], [3.144951, 2.730256, 5.847716], [3.149579, 2.613343, 13.656534], [3.035324, 2.585267, 21.4862], [0.004625, 0.094897, -0.019346], [5.568314, 5.474017, 7.807097], [5.576997, 5.390235, 15.607404], [2.782314, 2.688017, 7.807097], [2.792547, 2.597616, 15.617592], [5.565908, 5.534896, 3.900384], [5.566471, 5.425025, 11.710645], [5.57308, 5.319663, 19.512164], [2.786881, 2.744275, 3.900164], [2.780471, 2.639025, 11.710645], [2.761037, 2.535349, 19.524457], [2.777042, 5.542194, 1.924361], [2.77719, 5.445563, 9.747967], [2.779679, 5.354139, 17.56101], [5.572534, 2.751009, 1.917307], [5.557281, 2.652642, 9.757322], [5.550446, 2.569529, 17.579485], [2.785742, 5.508684, 5.861974], [2.783752, 5.404488, 13.673323], [0.005913, 2.733256, 5.854391], [0.003661, 2.625409, 13.663968], [-0.05009, 2.531054, 21.519011], [1.322502, 1.221721, 23.338688], [1.30062, 1.205801, 31.30167], [1.26506, 1.259445, 39.238849], [4.125458, 1.061553, 23.552089], [4.112267, 1.066957, 31.415749], [4.105805, 1.087421, 39.390085], [4.004434, 1.203152, 0.110413], [1.505619, 4.019618, 23.449905], [1.43946, 3.966137, 31.414781], [1.470364, 4.01742, 39.362965], [4.300294, 3.811684, 23.681972], [4.251108, 3.827293, 31.52886], [4.253843, 3.843974, 39.497556], [4.316651, 4.006198, 0.133483], [0.104387, 5.441898, 25.474693], [0.053404, -0.174206, 33.404415], [0.086428, -0.173582, 41.360686], [2.648683, 2.464411, 25.45125], [2.680158, 2.453748, 33.404415], [2.631794, 2.453648, 41.361788], [1.260499, 1.26996, 27.591588], [1.30062, 1.205801, 35.50716], [1.279753, 1.204655, 43.500635], [4.097822, 1.085905, 27.421525], [4.112267, 1.066957, 35.393081], [4.067179, 1.000793, 43.302059], [1.485276, 4.029652, 27.466199], [1.43946, 3.966137, 35.394049], [1.46206, 3.95444, 43.403657], [4.267408, 3.832852, 27.307133], [4.251108, 3.827293, 35.27997], [4.299654, 3.760685, 43.176731], [5.420007, 5.217759, 21.502388], [5.487269, 5.239417, 29.430003], [5.498324, 5.2073, 37.382715], [5.416573, 5.166374, 45.327467], [2.897419, 2.587424, 29.430493], [2.871569, 2.579346, 37.382715], [2.982153, 2.548727, 45.339357], [5.466446, 5.277807, 23.481275], [5.561864, 5.302547, 31.415265], [5.565321, 5.218776, 39.38081], [2.681534, 2.518164, 23.481908], [2.775864, 2.516547, 31.415265], [2.759049, 2.43531, 39.366601], [2.785849, 2.873545, -0.019471], [5.552946, 5.200158, 27.430331], [5.561864, 5.302547, 35.393565], [5.562343, 5.405181, 43.360615], [2.736208, 2.426694, 27.457702], [2.775864, 2.516547, 35.393565], [2.808432, 2.610202, 43.33816], [2.767368, 5.273102, 25.46738], [2.785888, 5.292763, 33.404415], [2.78866, 5.286517, 41.357084], [-0.121055, 2.374727, 25.475564], [0.00667, 2.500082, 33.404415], [0.025847, 2.495579, 41.344586], [2.753537, 5.347827, 21.508092], [2.765835, 5.296093, 29.4396], [2.76584, 5.312331, 37.382715], [2.759727, 5.372873, 45.319486], [5.494709, 2.434027, 29.450472], [5.545058, 2.533012, 37.382715], [5.589346, 2.692652, 45.313407]]}}, "run_times": ["r²SCAN relaxation of a strained layer in the DFT code, 4 runs (20 atoms): 43 to 104 s each on 16 vCPUs (Intel Xeon).", "r²SCAN bands and permittivity of a strained layer in the DFT code, 2 runs (20 atoms): 48 to 268 s each on 16 vCPUs (AMD EPYC, Intel Xeon).", "r²SCAN, HSE06, dielectric-dependent hybrid and spin–orbit levels of a strained layer in the DFT code, 2 runs (20 atoms): 171 to 198 s each on 16 vCPUs (Intel Xeon).", "r²SCAN relaxation of the superlattice (120 atoms): 465 s on 16 vCPUs (Intel Xeon)."]}